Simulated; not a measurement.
{"formula": "InSn", "space_group": "P2_1/m", "property": "optical response and colour of a metal", "method": {"name": "r²SCAN", "program": "dft", "known_error": "In our tests on 21 metals, its reflectance near 633 nm missed the measured one by 4 percentage points in the median, but by 19 to 28 in copper, TiN and AuAl₂, and in an earlier test by 38 in VN."}, "notes": ["The spectrum is that of independent particles, without local fields or spin–orbit coupling. The free electrons' damping isn't calculated, but taken as 0.1 eV. The transitions between bands are smeared by 0.1 eV, and their lifetimes, which would smooth peaks and dips, are left out.", "A reflectance is a flat surface's at normal incidence, and the colour is that of its mirror reflection in daylight. They and ε are means over polarisations. The film is free-standing and has that mean ε, and the sunlight is AM1.5G. The sphere is far smaller than the wavelength, and a value for a range is a mean over photon energy.", "The lowest plasmon is taken as the first energy at which ε₁ rises through zero with an ε₂ under 2, or under 5 if that zero is sharp. The strongest peak of energy loss can lie far higher. Over 8 eV ε₁ often grazes zero, so the plasmon can be many eV wide, and another zero could have counted. Its energy hasn't been tested against measurement.", "The remaining notes are on the crystal's structure and ground state.", "r²SCAN puts grey tin, the reference for Sn, about 0.1 eV per atom too far below white tin, the metal (against the real difference in Mehl et al., arXiv:2010.07168). So a metal's formation energy can be about 0.1 eV too high for each Sn atom, as our fit to measured intermetallics also finds, with a wide scatter. That changes its energy above the hull only where elemental Sn is a competing phase."], "caution": "The crystal's structure or ground state is in some doubt; see the notes after the results.", "structure": {"cell": {"a": 3.031, "b": 5.525, "c": 6.491, "beta": 90.29}, "sites": [["In", "2e", 0.5013, 0.25, 0.3787], ["Sn", "2e", 0.4991, 0.25, 0.8778]], "relaxed_in": "r²SCAN", "starting_structure": "a calculated one from the Alexandria database"}, "values": {"unscreened_plasma_energy_of_free_electrons_eV": 8.85, "least_unscreened_plasma_energy_over_polarisations_eV": 8.28, "polarisation_of_plasmon_and_onset": "in the direction in which the crystal conducts best", "lowest_plasmon_eV": 12.36, "interband_onset_eV": null, "reflectance_percent": {"450 nm": 86, "550 nm": 86, "633 nm": 85, "650 nm": 85}, "permittivity_at_633_nm": {"ε1": -36, "ε2": 22}, "interband_ε2": {"0.5 eV": 97, "0.75 eV": 62, "1 eV": 48, "1.25 eV": 38, "1.5 eV": 40, "2 eV": 20, "3 eV": 6.0, "5 eV": 2.0}, "plasmonic_quality_−ε1/ε2_at_633_nm": 1.6, "colour_CIELAB": {"L*": 94, "a*": 0, "b*": -1, "C*": 1}, "sunlight_absorbed_by_an_opaque_piece_percent": 14, "daylight_through_a_10_nm_film_percent": 13, "width_of_hyperbolic_range_eV": 0.0, "absorption_of_a_small_sphere_in_water_um2_per_um3": {"400 to 700 nm": 4.9, "700 to 1350 nm": 1.5}, "mean_interband_ε2_from_800_to_2500_nm": 53}, "ground_state": {"method": "r²SCAN", "program": "dft", "energy_above_hull_meV_per_atom": 76, "magnetic_order": "none"}, "notes_on_the_results": {"notes": ["The free electrons' plasma energy is 8.85 eV (9.2 along b, 9.0 perpendicular to the bc plane and 8.3 along c). The plasmon is given for light polarised in the direction in which the crystal conducts best. With the transitions between bands, the lowest plasmon lies at 12.36 eV, where that polarisation's ε₁ rises through zero and ε₂, with the free electrons' part, is 0.15.", "For light polarised in the direction in which the crystal conducts best, the ε₂ of the transitions between bands is already over 1 at 0.3 eV, the lowest energy that is looked at, so no onset is given. A clear window, in which it stays under 1 just above the plasmon, is looked for only where the plasmon lies under 5 eV.", "At 633 nm, depending on the polarisation, the reflectance runs from 80 to 88%, a contrast of 8 points.", "The absorption of a small sphere of it in water has no strong, clear peak between 0.5 and 5 eV, but rises to 152 μm² per μm³ by 5 eV. The sphere's plasmon needs ε₁ near −3.5 and a small ε₂.", "The remaining notes are on the crystal's structure and ground state.", "The crystal's relaxation moved far from the starting structure.", "The crystal's structure is within 0.1 Å of space group Pmma."]}, "run_times": {"this_property": ["r²SCAN single point with independent-particle optics (4 atoms, 528 k-points, 264-point k-mesh for the optics, 61 bands, k·p interpolation between the k-points): 93 s on 4 vCPUs (AMD EPYC)."]}}